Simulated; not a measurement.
{"material": "amorphous SiO₂/largely crystalline HfO₂ with an oxide layer of 75% Pm and 25% Sn", "family": "dipole layers between amorphous silica and largely crystalline hafnia", "design": {"dopant": "Sn", "codopant": "Pm", "share": 75}, "added_cations_1e14_per_cm2": {"Pm": 5.44, "Sn": 1.81}, "method": "Learned potentials made this structure. NEP89 quenched the two films, and PET-MAD relaxed them, and then, with every mass set to 25 u, melted the middle of the stack at 5000 K, held it at 3200 K for 4.5 ps, cooled it to 1400 K in 9 ps and then to 100 K, and relaxed it. r²SCAN in our DFT code at 500 eV (PAW, Γ point, dipole correction) then relaxed it for up to 12 steps, towards 0.12 eV/Å. Atoms tagged 0 stayed where the potentials put them, and those tagged 2 moved as one body. The undoped stacks' and crystalline oxides' values were calculated beforehand in our DFT code, with the same PAW files. A threshold shift is the vacuum step of a blank, which is the same stack with a layer of HfO₂, less this stack's. The learned potential is poor for open 4f shells, so it melted La in place of Pm, and only the DFT relaxation tells the two apart. There Pm is trivalent, with its 4f electrons held in the core, so their levels are left out of the gap.", "check_against_measurements": "This method missed its check: for six elements, differences between mean shifts were 0.32 V off, where 0.25 was allowed and predicting no change gives 0.44. That supports a large change's direction, and not its size. The other quantities are unchecked. No measured shift was compared for Pm. No measured shift was compared for Sn.", "limits": "There is no silicon channel, gate metal or fixed charge, and the layer was put at the interface by hand. The potentials have no explicit long-range electrostatics. PET-MAD's energies favour large dipoles more than r²SCAN's do, so it probably exaggerates differences between layers. The slab's free faces can set its gap. The melt's height is fixed by an assumed volume for each oxide, which the added thickness mostly repeats.", "note": "This is one small glass. Its step scatters from glass to glass by 0.6 to 1.2 V, depending on the layer, so only the mean of many is a prediction. A state's shares are as our DFT code divides it among the atoms, and another division would give other shares.", "caution": "Some of these results are doubtful; see the notes after them.", "zero_of_the_shifts": "The blank only adds HfO₂ to HfO₂, which should shift nothing, yet its vacuum step lies 0.26 ± 0.05 V from that of the stack with no layer, for an unknown cause. So the zero of these shifts is unsure by about that much, and those from the blank were mostly more negative than the measured ones.", "threshold_shift_of_all_cells_V": {"mean": -0.425, "standard_error": 0.08, "cells": 123, "mean_from_the_stack_with_no_layer": -0.168}, "r2SCAN": {"vacuum_step_hafnia_less_silica_eV": -1.776, "slab_gap_eV": 2.375, "highest_filled_state_shares": {"O": 0.95, "Si": 0.01, "Hf": 0.01, "Pm": 0.03, "Sn": 0.0}, "lowest_empty_state_shares": {"O": 0.53, "Si": 0.01, "Hf": 0.03, "Pm": 0.02, "Sn": 0.4}, "threshold_shift_V": 0.481, "largest_force_left_eV_per_angstrom": 0.412, "dopants": {"Pm": {"effective_coordination_number": 5.84, "oxygen_bond_angstrom": 2.376, "share_of_its_oxygens_on_Si": 0.48, "share_of_its_oxygens_on_Hf": 0.48}, "Sn": {"effective_coordination_number": 4.73, "oxygen_bond_angstrom": 2.018, "share_of_its_oxygens_on_Si": 0.4, "share_of_its_oxygens_on_Hf": 0.6}}, "Si_O_Si_bridges": 43, "oxygens_on_one_Si": 11, "O_O_bonds": 0}, "structure_from_the_learned_potentials": {"cell_angstrom": [10.5, 10.5, 29.0], "elements": "O O Si O O O O Si O O O Si O O O Si O Si Si O O O O O O O Si O Si Si O O O Si O O Si O Si O Si O O O O Si O O Si O Si O O O O Si O O Si O O Si Si O O Si Si O Si Si O O O O Hf O O O O O O O O O Hf Hf O Hf Hf O O Hf O Hf O O O Hf O Hf Hf O O O O O O Hf Hf O O O Hf Hf O O Hf O Hf O O Hf O O O Hf O O O O Hf Hf O Hf O O O Hf O O O O Hf Hf Pm O O O Pm Pm Pm O O Pm O Sn O O O Sn O O O O Pm", "tags": "100010011000011001001011001001101010111110011001111100111000010011110011221211122212221211122112112121212221221112121211222212211112221121112121111111111111111111111", "positions_angstrom": [[6.436, 9.049, 9.798], [10.329, 9.98, 5.36], [3.38, 1.358, 6.063], [6.757, 5.049, 8.256], [0.831, 9.309, 9.758], [6.169, 8.656, 5.559], [4.841, 9.188, 7.742], [3.64, 9.146, 12.115], [8.214, 3.264, 15.761], [3.032, 5.545, 5.134], [8.821, 7.913, 5.436], [7.364, 7.682, 6.103], [7.902, 3.769, 6.288], [8.296, 7.262, 10.132], [4.201, 7.513, 12.053], [0.332, 0.782, 6.178], [10.494, 8.426, 7.468], [4.228, 2.075, 9.065], [10.331, 9.633, 8.557], [9.469, 2.91, 8.284], [1.556, 1.84, 12.432], [4.723, 3.605, 8.884], [4.819, 5.91, 10.002], [5.331, 0.886, 9.275], [10.488, 4.592, 6.579], [1.016, 7.548, 5.169], [10.117, 3.666, 9.578], [3.54, 8.05, 5.797], [9.413, 3.357, 6.723], [3.615, 6.391, 10.987], [9.534, 0.78, 12.543], [0.295, 0.471, 7.781], [3.242, 2.076, 10.374], [10.304, 8.426, 5.838], [2.768, 5.297, 11.812], [1.853, 0.997, 5.742], [1.42, 8.132, 10.685], [9.325, 4.85, 10.363], [3.112, 1.81, 11.963], [10.374, 2.438, 10.579], [8.284, 0.448, 13.594], [9.912, 2.078, 5.856], [6.963, 6.157, 5.799], [6.58, 4.141, 10.848], [0.922, 4.493, 9.042], [3.625, 4.202, 5.901], [1.872, 6.428, 7.3], [2.559, 7.211, 10.014], [7.753, 8.426, 9.17], [4.013, 9.446, 10.447], [5.785, 4.665, 9.571], [7.666, 9.469, 13.428], [3.558, 1.579, 7.67], [3.666, 2.724, 5.211], [3.961, 2.864, 12.925], [5.082, 9.76, 9.293], [2.001, 8.868, 12.01], [4.324, 0.111, 5.596], [2.386, 6.914, 5.816], [5.187, 4.408, 6.268], [7.48, 7.823, 7.702], [9.275, 6.359, 11.022], [4.714, 9.126, 6.14], [2.556, 3.998, 7.124], [0.247, 7.065, 11.075], [10.459, 2.059, 12.166], [3.849, 3.917, 14.227], [3.759, 0.387, 12.4], [6.7, 4.818, 6.645], [1.29, 4.928, 7.536], [9.941, 3.34, 12.989], [8.814, 9.655, 9.068], [6.46, 5.717, 23.801], [1.21, 8.471, 22.041], [9.71, 3.933, 16.918], [1.201, 5.743, 21.849], [0.459, 2.287, 16.781], [3.04, 1.029, 15.968], [6.481, 4.616, 20.245], [4.714, 8.473, 22.029], [4.712, 0.498, 21.844], [6.46, 0.467, 23.797], [10.329, 5.314, 15.502], [2.957, 5.718, 23.795], [9.962, 9.591, 22.338], [8.208, 1.754, 23.434], [7.828, 8.629, 17.065], [8.209, 7.003, 23.431], [1.222, 0.702, 19.763], [2.853, 4.46, 20.217], [8.413, 5.347, 17.71], [4.71, 1.756, 23.428], [4.708, 3.221, 22.038], [4.796, 0.553, 19.711], [6.046, 6.639, 18.756], [9.96, 8.156, 23.866], [7.291, 5.585, 14.527], [6.423, 8.519, 18.406], [6.458, 8.158, 23.853], [4.638, 5.405, 19.638], [4.709, 7.008, 23.422], [4.603, 9.512, 18.238], [6.457, 2.908, 23.862], [10.081, 9.846, 20.175], [1.206, 3.218, 22.038], [9.957, 5.714, 23.801], [8.216, 8.468, 22.041], [9.649, 8.83, 18.236], [9.955, 4.338, 22.331], [9.956, 2.906, 23.858], [3.186, 6.912, 19.536], [10.323, 2.044, 19.994], [8.092, 5.758, 19.617], [2.956, 4.339, 22.331], [8.693, 0.173, 18.175], [2.963, 8.157, 23.852], [2.754, 8.588, 18.491], [9.963, 0.465, 23.81], [8.453, 1.357, 19.765], [0.829, 7.456, 18.644], [2.957, 2.907, 23.858], [2.963, 9.59, 22.327], [8.215, 0.492, 21.853], [4.711, 5.743, 21.845], [6.172, 0.907, 16.589], [1.208, 1.754, 23.43], [2.964, 0.466, 23.795], [1.136, 4.951, 17.78], [3.066, 1.593, 19.185], [6.347, 9.557, 20.159], [7.996, 1.412, 16.616], [6.46, 4.339, 22.332], [8.206, 3.214, 22.038], [1.206, 7.005, 23.43], [1.186, 10.009, 18.041], [8.46, 2.699, 18.238], [8.207, 5.742, 21.849], [1.317, 5.715, 19.669], [4.47, 4.494, 17.929], [2.87, 9.751, 20.249], [1.205, 0.496, 21.849], [2.907, 7.647, 16.722], [6.466, 9.59, 22.327], [1.037, 6.662, 16.408], [6.252, 4.995, 16.381], [4.041, 9.082, 13.835], [8.92, 0.46, 15.12], [10.198, 8.084, 16.359], [8.051, 7.713, 14.846], [2.836, 3.002, 17.134], [0.936, 5.222, 13.225], [5.645, 7.414, 15.843], [8.396, 7.71, 19.377], [4.976, 0.765, 14.657], [6.388, 1.658, 19.734], [1.078, 0.417, 15.823], [9.944, 5.0, 20.135], [7.126, 1.597, 13.531], [2.342, 3.956, 14.781], [3.935, 7.316, 14.785], [8.951, 6.137, 12.569], [1.948, 6.85, 14.574], [4.815, 3.184, 15.334], [4.489, 5.417, 14.205], [7.606, 4.003, 12.945]]}, "structure_after_r2SCAN": {"cell_angstrom": [10.5, 10.5, 29.0], "elements": "O O Si O O O O Si O O O Si O O O Si O Si Si O O O O O O O Si O Si Si O O O Si O O Si O Si O Si O O O O Si O O Si O Si O O O O Si O O Si O O Si Si O O Si Si O Si Si O O O O Hf O O O O O O O O O Hf Hf O Hf Hf O O Hf O Hf O O O Hf O Hf Hf O O O O O O Hf Hf O O O Hf Hf O O Hf O Hf O O Hf O O O Hf O O O O Hf Hf O Hf O O O Hf O O O O Hf Hf Pm O O O Pm Pm Pm O O Pm O Sn O O O Sn O O O O Pm", "tags": "100010011000011001001011001001101010111110011001111100111000010011110011221211122212221211122112112121212221221112121211222212211112221121112121111111111111111111111", "positions_angstrom": [[6.463, 9.065, 9.804], [10.329, 9.98, 5.36], [3.38, 1.358, 6.063], [6.757, 5.049, 8.256], [0.86, 9.275, 9.73], [6.169, 8.656, 5.559], [4.841, 9.188, 7.742], [3.658, 9.128, 12.033], [8.126, 3.281, 15.134], [3.032, 5.545, 5.134], [8.821, 7.913, 5.436], [7.364, 7.682, 6.103], [7.902, 3.769, 6.288], [8.297, 7.23, 10.09], [4.156, 7.423, 12.117], [0.332, 0.782, 6.178], [10.494, 8.426, 7.468], [4.227, 2.075, 9.037], [10.331, 9.633, 8.557], [9.469, 2.91, 8.284], [1.581, 1.614, 12.378], [4.723, 3.605, 8.884], [4.906, 5.905, 10.041], [5.304, 0.875, 9.323], [10.488, 4.592, 6.579], [1.016, 7.548, 5.169], [10.158, 3.665, 9.527], [3.54, 8.05, 5.797], [9.413, 3.357, 6.723], [3.645, 6.299, 10.974], [9.547, 0.721, 12.198], [0.295, 0.471, 7.781], [3.146, 2.055, 10.265], [10.304, 8.426, 5.838], [2.844, 5.131, 11.729], [1.853, 0.997, 5.742], [1.449, 8.103, 10.651], [9.338, 4.788, 10.381], [3.107, 1.725, 11.826], [10.572, 2.436, 10.462], [8.576, 0.116, 13.361], [9.912, 2.078, 5.856], [6.963, 6.157, 5.799], [6.612, 4.03, 10.794], [0.929, 4.548, 9.05], [3.625, 4.202, 5.901], [1.872, 6.428, 7.3], [2.586, 7.139, 10.035], [7.762, 8.432, 9.154], [4.039, 9.3, 10.391], [5.814, 4.632, 9.555], [8.239, 9.091, 13.121], [3.558, 1.579, 7.67], [3.666, 2.724, 5.211], [3.964, 2.777, 12.764], [5.102, 9.743, 9.272], [2.019, 8.882, 11.958], [4.324, 0.111, 5.596], [2.386, 6.914, 5.816], [5.187, 4.408, 6.268], [7.48, 7.823, 7.702], [9.291, 6.344, 10.944], [4.714, 9.126, 6.14], [2.556, 3.998, 7.124], [0.276, 7.014, 11.036], [10.544, 1.98, 12.003], [3.709, 3.85, 14.002], [3.868, 0.357, 12.222], [6.7, 4.818, 6.645], [1.29, 4.928, 7.536], [10.031, 3.216, 12.881], [8.827, 9.656, 9.097], [6.243, 5.744, 23.092], [0.993, 8.498, 21.332], [9.466, 4.045, 16.438], [0.984, 5.77, 21.14], [0.283, 2.381, 16.449], [2.621, 1.044, 15.318], [6.254, 4.656, 19.531], [4.496, 8.5, 21.32], [4.495, 0.525, 21.135], [6.243, 0.494, 23.088], [10.055, 5.437, 14.988], [2.74, 5.746, 23.086], [9.745, 9.618, 21.629], [7.991, 1.781, 22.725], [7.74, 8.808, 16.335], [7.992, 7.03, 22.722], [0.933, 0.816, 19.12], [2.63, 4.499, 19.49], [8.139, 5.475, 17.026], [4.493, 1.783, 22.719], [4.491, 3.249, 21.33], [4.609, 0.575, 18.998], [5.882, 6.761, 18.251], [9.742, 8.183, 23.157], [6.974, 5.486, 14.05], [6.15, 8.563, 17.475], [6.24, 8.185, 23.144], [4.429, 5.554, 19.009], [4.492, 7.035, 22.714], [4.306, 9.546, 17.486], [6.24, 2.935, 23.153], [9.979, 9.827, 19.473], [0.988, 3.246, 21.329], [9.74, 5.741, 23.092], [7.998, 8.495, 21.332], [9.435, 8.907, 17.585], [9.738, 4.365, 21.622], [9.739, 2.933, 23.15], [2.947, 7.02, 19.018], [9.997, 2.11, 19.392], [7.826, 5.891, 18.985], [2.739, 4.366, 21.622], [8.626, 0.329, 17.541], [2.746, 8.185, 23.143], [2.537, 8.624, 17.923], [9.746, 0.493, 23.101], [8.112, 1.462, 19.119], [0.641, 7.504, 17.972], [2.74, 2.934, 23.149], [2.746, 9.618, 21.618], [7.998, 0.519, 21.144], [4.494, 5.77, 21.136], [6.037, 0.787, 16.32], [0.991, 1.782, 22.721], [2.747, 0.494, 23.086], [0.962, 4.965, 17.159], [2.792, 1.641, 18.456], [6.108, 9.637, 19.336], [7.818, 1.399, 15.952], [6.242, 4.366, 21.624], [7.989, 3.242, 21.329], [0.989, 7.032, 22.721], [0.937, 10.101, 17.287], [8.092, 2.78, 17.534], [7.99, 5.769, 21.14], [1.099, 5.788, 19.044], [4.138, 4.79, 17.244], [2.645, 9.859, 19.548], [0.988, 0.523, 21.14], [2.786, 7.617, 16.202], [6.249, 9.618, 21.618], [0.91, 6.704, 15.854], [6.057, 4.88, 15.948], [4.049, 9.126, 13.734], [9.471, 0.38, 14.817], [10.134, 8.172, 15.709], [8.155, 7.329, 14.506], [2.621, 3.204, 16.777], [0.894, 5.148, 12.883], [5.572, 7.39, 15.621], [8.21, 7.796, 18.661], [4.756, 0.758, 14.474], [6.096, 1.805, 19.152], [0.773, 0.679, 15.575], [9.707, 5.056, 19.376], [7.303, 1.074, 13.792], [2.166, 3.898, 14.448], [3.894, 7.254, 14.438], [8.996, 6.059, 12.49], [1.889, 6.776, 14.09], [4.575, 3.051, 15.177], [4.383, 5.314, 14.131], [7.796, 3.994, 12.72]]}, "notes_on_the_results": {"known_limit": "Where our DFT code holds a lanthanide's 4f shell in the core, it uses pslibrary's PAW files with an added f projector. That projector was set by agreement with VASP, so a repeat in VASP isn't wholly independent. "}, "run_times": ["melt and quench of 2 cells with the learned potential PET-MAD, 64 runs (165 atoms): 2,199 to 6,314 s each on 4 vCPUs (AMD EPYC, Intel Xeon).", "r²SCAN relaxation in our DFT code, 126 runs (165 atoms): 157 to 1,215 s each on 16 vCPUs (AMD EPYC, Intel Xeon).", "HSE06 single point in our DFT code, 4 runs (165 atoms): 413 to 1,012 s each on 16 vCPUs (AMD EPYC, Intel Xeon)."]}